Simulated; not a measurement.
{"formula": "WAl2", "space_group": "Cmcm", "property": "plasma frequency and Fermi velocity", "method": {"name": "r²SCAN", "program": "The DFT code and BoltzTraP2 26.3.1", "known_error": "In our tests on 28 metals, its plasma frequencies missed the measured ones by 13% in the median and were mostly too high, most of all in the magnets Fe and FeSn, at 1.7 and 2.6 times the measured."}, "notes": ["BoltzTraP2 interpolated the bands from 980 irreducible k-points. The sums over the Fermi surface are at 300 K, without spin–orbit coupling. The plasma frequency is Drude's, unscreened. All electrons are taken to have one mean free path λ, which isn't calculated. Correlations that make electrons heavier are left out."], "values": {"plasma_frequency_eV": 2.25, "rms_fermi_velocity_1e5_m_per_s": 3.38, "resistivity_times_mean_free_path_1e-16_ohm_m2": 36.0, "lowest_plasma_frequency_eV": 1.81, "highest_plasma_frequency_eV": 2.46, "resistivity_times_mean_free_path_along_best_axis_1e-16_ohm_m2": 30.3, "resistivity_times_mean_free_path_along_worst_axis_1e-16_ohm_m2": 49.4}, "structure": {"cell": {"a": 3.706, "b": 13.195, "c": 3.681}, "sites": [["W", "4c", 0, 0.0957, 0.25], ["Al", "4c", 0, 0.43, 0.25], ["Al", "4c", 0, 0.7479, 0.25]], "relaxed_in": "r²SCAN", "starting_structure": "a calculated one from the Alexandria database"}, "ground_state": {"method": "r²SCAN", "program": "dft", "energy_above_hull_meV_per_atom": 53, "magnetic_order": "none"}, "notes_on_the_results": {"notes": ["The plasma frequency is 2.46 eV along a, 2.41 along c and 1.81 along b, with a root mean square of 2.25. On their own k-mesh, these sums have 0.25 states per eV and atom at the Fermi level.", "The resistivity times λ is 30.3 × 10⁻¹⁶ Ω m² along a, 33.3 along c and 49.4 along b, with a harmonic mean of 36.0."]}, "run_times": {"this_property": ["r²SCAN single point with band energies, 3 runs (6 atoms, 512 k-points): from 16 s (bands at 320 k-points) to 36 s (bands at 152 k-points) on 4 vCPUs (Intel Xeon), summing to 68 s.", "r²SCAN single point with band energies, 2 runs (6 atoms, 512 k-points): 6 s (bands at 384 k-points) and 10 s (bands at 980 k-points) on 16 vCPUs (Intel Xeon).", "BoltzTraP2, band interpolation and Boltzmann transport, 3 runs (6 atoms, 4 bands): from 3 s (152 irreducible k-points) to 8 s (980 irreducible k-points) on 4 vCPUs (AMD EPYC), summing to 15 s.", "Together these used 9.8 vCPU-minutes."]}}